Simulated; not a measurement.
{"formula": "Tl3V5O14", "space_group": "P31m", "property": "surface energy and band edges", "of": {"face": "(0 0 0 1)", "terminations": ["half a plane of Tl, with 6 O at 1.84 Å beneath it as cut", "half a plane of Tl, with 5 O at 1.11 Å beneath it as cut"]}, "method": {"name": "r²SCAN on a slab", "program": "dft"}, "notes": ["The cut leaves half of one plane on each side, and a face that ends in a whole plane can have very different values.", "The slab's two sides differ, so its energy and stress are their means, and any pair of numbers is in the order of the terminations.", "The slab is bare and stoichiometric. A learned potential (PET-OMat) chose its cut.", "The values leave out spin–orbit coupling.", "The remaining notes are on the crystal's structure and ground state.", "In our tests on thirteen oxides of pentavalent V, the gap in r²SCAN was from 13% narrower than the measured one to 30% wider, and more often wider."], "caution": "Some of these results are doubtful; see the notes after them.", "values": {"mean_surface_energy_J_per_m2": null, "ionisation_energy_eV": null, "electron_affinity_eV": null}, "structure": {"cell": {"a": 8.685, "c": 5.183}, "sites": [["Tl", "3c", 0.3889, 0, 0], ["V", "2b", "1/3", "2/3", 0.4713], ["V", "3c", 0.7719, 0, 0.4792], ["O", "2b", "1/3", "2/3", 0.7857], ["O", "3c", 0.1676, 0, 0.409], ["O", "3c", 0.7539, 0, 0.7856], ["O", "6d", 0.1688, 0.7072, 0.3558]], "relaxed_in": "r²SCAN", "starting_structure": "a measured one from the Crystallography Open Database", "slab": {"atoms": 132, "thickness_A": 15.5, "surface_cell": {"a": 8.68, "b": 15.04, "gamma": 90.0}}}, "ground_state": {"method": "r²SCAN", "program": "dft", "energy_above_hull_meV_per_atom": 0, "magnetic_order": "none"}, "notes_on_the_results": {"notes": ["As cut, the slab has an electric field inside, from a polar cut or from charge that passes between its sides, and it wasn't relaxed. Another termination of this face needn't have one. Such a field tilts a slab's levels, and makes its energy depend on its thickness. So its figures are unreliable, and none is given as a value.", "The cut breaks 20.7 Tl–O (2.86 to 3.16 Å) bonds per nm², besides 2.3 Tl–O (3.36 Å) contacts, for the two new faces together."], "on_the_method": {"known_error": "None applies, since it gives no value."}}, "run_times": {"this_property": ["The learned potential PET-OMat, first guess at the structure, which DFT may not use (22 atoms): 9 s on 4 vCPUs (Intel Xeon).", "The learned potential PET-OMat, screening and relaxations of candidate slabs, 5 runs: from 2.9 min (at most 128 atoms, 1 face) to 10 min (at most 128 atoms, 12 faces) on 16 vCPUs, summing to 27 min.", "r²SCAN single point, 8 runs: from 17 s (66 atoms, 12 k-points, cell with vacuum) to 16 min (110 atoms, 42 k-points, cell with vacuum) on 16 vCPUs, summing to 36 min.", "r²SCAN single point, 6 runs: from 26 s (22 atoms, 60 k-points) to 92 s (44 atoms, 12 k-points, cell with vacuum) on 4 vCPUs (Intel Xeon), summing to 5.6 min.", "r²SCAN relaxation in a fixed cell (44 atoms, 8 k-points, cell with vacuum, 9 steps): 65 s on 4 vCPUs (AMD EPYC 9R45).", "r²SCAN relaxation in a fixed cell (66 atoms, 8 k-points, cell with vacuum, 9 steps): 77 s on 16 vCPUs (Intel Xeon).", "r²SCAN single point with band energies (66 atoms, 12 k-points, bands at 29 k-points, cell with vacuum): 46 s on 16 vCPUs (AMD EPYC).", "r²SCAN single point with band energies, 2 runs (22 atoms, bands at 1 k-point): 18 s (24 k-points) and 25 s (45 k-points) on 4 vCPUs (Intel Xeon).", "HSE06 single point with band energies (22 atoms, 45 k-points, bands at 1 k-point): 60 s on 16 vCPUs (Intel Xeon).", "HSE06 single point (44 atoms, 6 k-points, cell with vacuum): 39 s on 16 vCPUs (AMD EPYC).", "Together these used 18 vCPU-hours.", "These runs were for 4 cuts of its faces together."]}}